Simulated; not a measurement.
{"formula": "Na2InAcF8", "space_group": "P2/m", "property": "relaxed structure and formation energy", "method": {"name": "r²SCAN", "program": "dft", "known_error": "On oxides and halides in our tests, it missed measured formation enthalpies by 0.07 eV per atom and volumes by 1% on average."}, "notes": ["A learned potential took the relaxation's first steps, and DFT finished it. No distortion of lower symmetry was looked for, except any that an order of spins or orbitals brings, so the crystal may be unstable against one.", "The values with spin–orbit coupling rest on a further run, with no atom moved. All the others leave it out.", "The hull is built from a list of measured and predicted phases of these elements, in the same method. Most of those were relaxed by a learned potential and then loosely by DFT, which in a few left the potential's cell as it was.", "A label such as F1 counts that element's sites, in the structure's order.", "The formation energy is relative to bcc Na, tetragonal In, fcc Ac and F₂ molecules.", "Our list of phases has no other structure of this formula, so none was compared.", "Actinium has no stable isotope, so this crystal is radioactive.", "The gap of a halide in r²SCAN is typically 25 to 35% too narrow, by our tests."], "structure": {"cell": {"a": 4.056, "b": 7.709, "c": 5.505, "beta": 92.3}, "sites": [["Na", "2i", 0, 0.2233, 0], ["In", "1g", 0.5, 0, 0.5], ["Ac", "1h", 0.5, 0.5, 0.5], ["F", "2m", 0.062, 0, 0.2795], ["F", "2n", 0.0026, 0.5, 0.7567], ["F", "4o", 0.4497, 0.2217, 0.7342]], "relaxed_in": "r²SCAN", "before_relaxation": {"source": "a calculated one from the Alexandria database", "space_group": "P2/m", "cell": {"a": 4.103, "b": 7.8, "c": 5.594, "beta": 92.29}, "sites": [["Na", "2i", 0, 0.2253, 0], ["In", "1g", 0.5, 0, 0.5], ["Ac", "1h", 0.5, 0.5, 0.5], ["F", "2m", 0.0598, 0, 0.2801], ["F", "2n", 0.0014, 0.5, 0.7522], ["F", "4o", 0.4532, 0.2239, 0.7328]]}}, "values": {"formation_energy_eV_per_atom": -3.407, "energy_above_hull_meV_per_atom": 71, "cohesive_energy_eV_per_atom": 4.67, "band_gap_eV": 5.4, "gap_is_direct": false, "least_direct_gap_eV": 5.44, "density_g_per_cm3": 5.21, "volume_Å3_per_atom": 14.33, "magnetic_order": "none", "formation_energy_with_spin_orbit_eV_per_atom": -3.405, "band_gap_with_spin_orbit_eV": 5.39, "least_direct_gap_with_spin_orbit_eV": 5.44, "dimensions_of_bonding": 3, "is_polar": false, "nearest_neighbours_Å": {"In–F": 2.11, "Na–F": 2.32, "Ac–F": 2.43}, "neighbours": {"Na": "8 F at 2.32 to 2.62 Å [NaF₈ cube]", "In": "8 F (2 at 2.11, 4 at 2.16 and 2 at 2.62 Å)", "Ac": "8 F (2 at 2.43, 2 at 2.51 and 4 at 2.52 Å) [AcF₈ cube]", "F1": "2 In at 2.11 and 2.62 Å and 2 Na at 2.32 Å", "F2": "2 Ac at 2.43 and 2.51 Å and 2 Na at 2.52 Å", "F3": "1 In at 2.16 Å, 2 Na at 2.38 and 2.62 Å and 1 Ac at 2.52 Å"}, "shortest_distances_of_other_pairs_Å": {"Na–Na": 3.44, "Na–In": 3.77, "In–Ac": 3.85, "Na–Ac": 3.97}, "lowest_mixture_of_other_formulas": [{"formula": "Na3InF6", "space_group": "P2_1/c", "share_of_atoms": 0.417, "formation_energy_eV_per_atom": -2.945, "structure_is_from": "the Materials Project"}, {"formula": "AcF3", "space_group": "P6_3cm", "share_of_atoms": 0.333, "formation_energy_eV_per_atom": -4.577, "structure_is_by_analogy": true}, {"formula": "NaInF4", "space_group": "P2_1", "share_of_atoms": 0.25, "formation_energy_eV_per_atom": -2.9, "structure_is_from": "our own calculations"}], "energy_above_that_mixture_meV_per_atom": 71}, "notes_on_the_results": {"notes": ["Through its 8 F, Na shares edges with 4 Na, 4 In and 4 Ac. Through its 8 F, In shares edges with 8 Na, 2 In and 2 Ac. Through its 8 F, Ac shares edges with 8 Na, 2 In and 2 Ac.", "No moments survive from a start with parallel spins.", "The band gap is indirect, from the zone-boundary point k = (0.5, 0.5, 0) to Γ. The least direct gap lies at Γ. Here k is in the reciprocal axes of the conventional cell."]}, "run_times": {"relaxation_and_ground_state": ["The learned potential PET-MAD, first guess at the structure, which DFT may not use (12 atoms): 9 s on 4 vCPUs (AMD EPYC).", "r²SCAN single point, 3 runs (12 atoms): from 10 s (36 k-points) to 35 s (216 k-points) on 4 vCPUs (Intel Xeon), summing to 72 s.", "r²SCAN relaxation (12 atoms, 48 k-points, 6 steps): 57 s on 4 vCPUs (Intel Xeon).", "r²SCAN single point with band energies (12 atoms, 48 k-points, bands at 126 k-points): 13 s on 16 vCPUs (Intel Xeon).", "r²SCAN single point with band energies (12 atoms, 48 k-points, bands at 10 k-points): 16 s on 4 vCPUs (Intel Xeon).", "r²SCAN+SOC single point with band energies (12 atoms, 36 k-points, bands at 13 k-points): 46 s on 16 vCPUs (Intel Xeon).", "Together these used 26 vCPU-minutes."]}}